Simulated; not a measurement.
{"formula": "CsKNa2Te2", "space_group": "P4mm", "property": "effective masses", "method": {"name": "r²SCAN+rVV10 without spin–orbit coupling or phonons, as the bare bands' conductivity masses, averaged over each edge's carriers at 300 K", "program": "The DFT code and BoltzTraP2 26.3.1", "known_error": "In our tests against HSE06 with spin–orbit coupling, r²SCAN's mean masses were 8% off for the electrons of 12 semiconductors and 13% off for the holes of nine, which were mostly too light."}, "notes": ["A carrier's mass is the harmonic mean over directions.", "The distance to the next band is the least at one k-point, among the states within 0.1 eV of the edge.", "Spin–orbit coupling on its heavy atoms can change the masses markedly.", "Spin–orbit coupling splits a degenerate valence top, and can make the holes' density-of-states mass lighter.", "The remaining notes are on the crystal's structure and ground state.", "The gap in r²SCAN+rVV10 is typically 20 to 30% too narrow, by our tests.", "With spin–orbit coupling a gap in r²SCAN+rVV10 is usually too narrow, so it needn't be nearer the real one than the gap without."], "structure": {"cell": {"a": 5.17, "c": 8.372}, "sites": [["Cs", "1a", 0, 0, 0], ["K", "1b", 0.5, 0.5, 0.3107], ["Na", "2c", 0.5, 0, 0.6529], ["Te", "1a", 0, 0, 0.4427], ["Te", "1b", 0.5, 0.5, 0.8636]], "relaxed_in": "r²SCAN+rVV10", "starting_structure": "a calculated one from the Open Quantum Materials Database"}, "values": {"electron_mass_mₑ": 0.26, "electron_masses_by_direction_mₑ": {"in the ab plane": 0.27, "along c": 0.26}, "electron_density_of_states_mass_mₑ": 0.26, "effective_density_of_conduction_states_at_300_K_per_cm3": 3.3e+18, "conduction_bottom_at": "Γ", "distance_to_the_next_conduction_band_eV": 0.71, "hole_mass_mₑ": 1.6, "hole_masses_by_direction_mₑ": {"in the ab plane": 1.1, "along c": 8.2}, "hole_density_of_states_mass_mₑ": 3.0, "effective_density_of_valence_states_at_300_K_per_cm3": 1.3e+20, "valence_top_at": "Z", "distance_to_the_next_valence_band_eV": 0.0}, "ground_state": {"method": "r²SCAN+rVV10", "program": "dft", "energy_above_hull_meV_per_atom": 22, "magnetic_order": "none"}, "notes_on_the_results": {"notes": ["Two bands meet at the valence top, to within 5 meV."]}, "run_times": {"this_property": ["r²SCAN+rVV10 single point with band energies, 3 runs (6 atoms, 75 k-points): from 12 s (bands at 107 k-points) to 20 s (bands at 60 k-points) on 4 vCPUs (Intel Xeon), summing to 46 s.", "r²SCAN+rVV10 single point with band energies, 3 runs (6 atoms, 75 k-points): from 5 s (bands at 114 k-points) to 20 s (bands at 320 k-points) on 16 vCPUs, summing to 37 s.", "BoltzTraP2, band interpolation and Boltzmann transport (6 atoms, 6 bands, 292 irreducible k-points): 10 s on 4 vCPUs (AMD EPYC).", "Together these used 14 vCPU-minutes."]}}